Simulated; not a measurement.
{"formula": "Cu3Co3Te2O16", "space_group": "P1", "property": "relaxed structure and formation energy", "method": {"name": "r²SCAN+U (U = 2.3 eV on Co)", "program": "dft", "known_error": "On oxides and halides with a U in our tests, it missed measured formation enthalpies by 0.03 eV per atom and volumes by 1% on average. Its competing phases and elements may have used any of our builds. Put on one zero, their energies agreed within 0.13 meV per atom in nine of ten, but about one magnetic run in fifty ended in another state."}, "notes": ["A learned potential took the relaxation's first steps, and DFT finished it. No distortion of lower symmetry was looked for, except any that an order of spins or orbitals brings, so the crystal may be unstable against one.", "The values with spin–orbit coupling rest on a further run, with no atom moved and the spins started along c. All the others leave it out.", "The hull is built from a list of measured and predicted phases of these elements, in the same method. Most of those were relaxed by a learned potential and then loosely by DFT, which in a few left the potential's cell as it was.", "The energies of the metals with a U, and of O₂, F₂ and Cl₂, each have a shift that is fitted to measured formation enthalpies.", "A label such as Cu1 counts that element's sites, in the structure's order.", "The formation energy is relative to fcc Cu, Co's fitted energy, trigonal Te and O₂'s fitted energy.", "r²SCAN binds monovalent Cu in oxides too weakly against divalent Cu and the metal, by about 0.1 eV for each Cu atom in our test against measurement. So it makes Cu₂O unstable against CuO and Cu, though the real one is stable.", "r²SCAN+U can choose the wrong magnetic order, or give one to a crystal that really has none.", "With a U, an order of the d orbitals can distort a crystal far more than it really does."], "caution": "Some of these results are doubtful; see the notes after them.", "values": {"formation_energy_eV_per_atom": -0.842, "energy_above_hull_meV_per_atom": 134, "band_gap_eV": 0.32, "gap_is_direct": false, "least_direct_gap_eV": 0.39, "density_g_per_cm3": 5.68, "volume_Å3_per_atom": 10.7, "magnetic_order": "ferrimagnetic", "kind_of_order_is_decided_in_this_method": true, "net_moment_μB_per_formula_unit": 1.0, "formation_energy_with_spin_orbit_eV_per_atom": -0.837, "band_gap_with_spin_orbit_eV": 0.32, "dimensions_of_bonding": 3, "is_polar": true, "nearest_neighbours_Å": {"Co–O": 1.8, "Cu–O": 1.84, "Te–O": 1.87}, "neighbours": {"Cu1 and Cu4": "6 O at 1.92 to 2.00 Å [CuO₆ octahedron, angles 78 to 103°]", "Cu2, Cu3, Cu5 and Cu6": "6 O (4 at 1.84 to 1.92 and 2 at 2.16 to 2.28 Å) [CuO₆ octahedron, uneven bonds, angles 77 to 102°]", "Co1, Co2, Co4 and Co5": "6 O at 1.80 to 1.98 Å [CoO₆ octahedron, uneven bonds, angles 80 to 99°]", "Co3 and Co6": "6 O at 1.80 to 1.94 Å [CoO₆ octahedron, angles 86 to 93°]", "Te1, Te2, Te3 and Te4": "6 O at 1.87 to 2.06 Å [TeO₆ octahedron, angles 79 to 100°]", "O1, O15, O17 and O31": "1 Co at 1.83 to 1.84 Å and 2 Cu at 1.84 to 1.86 Å", "O2, O16, O18 and O32": "1 Te at 1.94 to 2.00 Å and 2 Co at 1.89 to 1.95 Å", "O3, O4, O7, O10, O12, O14, O19, O20, O23, O26, O28 and O30": "1 Te at 1.87 to 2.01 Å, 1 Cu at 1.97 to 2.18 Å and 1 Co at 1.86 to 1.98 Å", "O5, O11, O21 and O27": "2 Cu at 1.90 to 1.92 Å and 1 Te at 1.93 to 2.06 Å", "O6, O13, O22 and O29": "1 Co at 1.80 to 1.86 Å, 1 Te at 1.94 to 1.98 Å (Co–O–Te 98°) and 1 Cu at 2.27 to 2.28 Å", "O8, O9, O24 and O25": "2 Co at 1.80 to 1.86 Å and 1 Cu at 1.92 to 1.95 Å"}, "shortest_distances_of_other_pairs_Å": {"Co–Co": 2.77, "Cu–Cu": 2.79, "Cu–Co": 2.83}, "lowest_mixture_of_other_formulas": [{"formula": "CoTeO4", "space_group": "P2_1/c", "share_of_atoms": 0.5, "formation_energy_eV_per_atom": -1.258, "structure_is_from": "the Materials Project"}, {"formula": "Cu3O4", "space_group": "P2_1/c", "share_of_atoms": 0.292, "formation_energy_eV_per_atom": -0.753, "structure_is_by_analogy": true}, {"formula": "O2", "share_of_atoms": 0.111}, {"formula": "Co3O4", "space_group": "Fd-3m", "share_of_atoms": 0.097, "formation_energy_eV_per_atom": -1.309, "structure_is_from": "the Materials Project"}], "energy_above_that_mixture_meV_per_atom": 134}, "structure": {"cell": {"a": 5.774, "b": 9.841, "c": 10.501, "alpha": 62.98, "beta": 75.88, "gamma": 87.95}, "sites": [["Cu", "1a", 0, 0, 0], ["Cu", "1a", 0.007, 0.667, 0.499], ["Cu", "1a", 0.2574, 0.4193, 0.4981], ["Cu", "1a", 0.4992, 0.4995, 0.0009], ["Cu", "1a", 0.5064, 0.167, 0.4994], ["Cu", "1a", 0.7575, 0.919, 0.4985], ["Co", "1a", 0.0086, 0.4992, 0.0022], ["Co", "1a", 0.2553, 0.2542, 0.9989], ["Co", "1a", 0.2595, 0.9142, 0.5049], ["Co", "1a", 0.5087, 0.0012, 0.0014], ["Co", "1a", 0.7562, 0.7558, 0.9984], ["Co", "1a", 0.759, 0.4146, 0.5047], ["Te", "1a", 0.1273, 0.2813, 0.2746], ["Te", "1a", 0.3475, 0.8567, 0.7806], ["Te", "1a", 0.628, 0.7823, 0.2737], ["Te", "1a", 0.8465, 0.3566, 0.7805], ["O", "1a", 0.0373, 0.5417, 0.4086], ["O", "1a", 0.0561, 0.7209, 0.8885], ["O", "1a", 0.0605, 0.2242, 0.8815], ["O", "1a", 0.0895, 0.0649, 0.3757], ["O", "1a", 0.1446, 0.5008, 0.6346], ["O", "1a", 0.1824, 0.9948, 0.6381], ["O", "1a", 0.1827, 0.5041, 0.128], ["O", "1a", 0.2252, 0.042, 0.091], ["O", "1a", 0.2872, 0.4658, 0.898], ["O", "1a", 0.31, 0.9781, 0.8815], ["O", "1a", 0.3346, 0.3179, 0.3767], ["O", "1a", 0.3368, 0.8143, 0.3791], ["O", "1a", 0.4045, 0.7749, 0.6354], ["O", "1a", 0.4141, 0.2757, 0.1276], ["O", "1a", 0.4736, 0.2938, 0.5891], ["O", "1a", 0.4772, 0.7855, 0.1215], ["O", "1a", 0.537, 0.0417, 0.4089], ["O", "1a", 0.5543, 0.2217, 0.8881], ["O", "1a", 0.5616, 0.7256, 0.8818], ["O", "1a", 0.5911, 0.5659, 0.3748], ["O", "1a", 0.6444, 0.0013, 0.6348], ["O", "1a", 0.6827, 0.4956, 0.6377], ["O", "1a", 0.6855, 0.0052, 0.1278], ["O", "1a", 0.7283, 0.5433, 0.0889], ["O", "1a", 0.7894, 0.9672, 0.8991], ["O", "1a", 0.8106, 0.4769, 0.8824], ["O", "1a", 0.8344, 0.8175, 0.3771], ["O", "1a", 0.8365, 0.313, 0.3801], ["O", "1a", 0.9026, 0.2746, 0.6356], ["O", "1a", 0.9169, 0.7778, 0.1264], ["O", "1a", 0.9744, 0.793, 0.5893], ["O", "1a", 0.9757, 0.2849, 0.1214]], "relaxed_in": "r²SCAN+U (U = 2.3 eV on Co)", "before_relaxation": {"source": "a calculated one from the Alexandria database", "space_group": "Cm", "cell": {"a": 10.056, "b": 5.743, "c": 9.133, "beta": 92.15}, "sites": [["Cu", "2a", 0, 0, 0], ["Cu", "4b", 0.0837, 0.252, 0.5006], ["Co", "2a", 0.3363, 0, 0.5016], ["Co", "4b", 0.2519, 0.2539, 0.0006], ["Te", "2a", 0.4939, 0, 0.7799], ["Te", "2a", 0.833, 0, 0.2754], ["O", "2a", 0.0039, 0, 0.3812], ["O", "2a", 0.1723, 0, 0.0938], ["O", "2a", 0.1748, 0, 0.5935], ["O", "2a", 0.3289, 0, 0.8866], ["O", "2a", 0.4923, 0, 0.4037], ["O", "2a", 0.6443, 0, 0.6363], ["O", "2a", 0.6844, 0, 0.1201], ["O", "2a", 0.8292, 0, 0.9024], ["O", "4b", 0.0851, 0.2449, 0.8797], ["O", "4b", 0.2521, 0.2455, 0.3782], ["O", "4b", 0.4045, 0.2709, 0.1289], ["O", "4b", 0.4141, 0.2217, 0.6313]]}}, "notes_on_the_results": {"notes": ["One compound that might be among its lowest competing phases, Cu₅Co₁₉O₃₂ (structure by analogy, space group R3m, with 56 atoms in its primitive cell), went uncalculated, so the energy above the hull may be too low.", "The crystal's relaxation began in space group Cm with 24 atoms in the primitive cell, and didn't keep that symmetry.", "Through their 6 O, Cu1 and Cu4 each share edges with 4 Co and 1 Te, and corners with 2 Te. Through their 6 O, Cu2, Cu3, Cu5 and Cu6 each share edges with 2 Cu, 2 Co and 1 Te, and corners with 2 Te. Through their 6 O, Co1, Co2, Co4 and Co5 each share edges with 2 Cu, 2 Co and 1 Te, and corners with 2 Te. Through their 6 O, Co3 and Co6 each share edges with 4 Cu and 1 Te, and corners with 2 Te. Through their 6 O, Te1 and Te3 each share edges with 1 Cu and 2 Co, and corners with 4 Cu and 2 Co. Through their 6 O, Te2 and Te4 each share edges with 2 Cu and 1 Co, and corners with 2 Cu and 4 Co.", "No other structure of this formula was found to lie lower.", "Occupations of the d shells' natural orbitals, out of 1 for each spin, with U = 2.3 eV on Co: Co6, majority 0.99 × 2, 0.98, 0.50, 0.49 and minority 0.99, 0.98, 0.46, 0.38, 0.35; Co3, majority 0.99 × 2, 0.98, 0.50, 0.49 and minority 0.99, 0.98, 0.46, 0.37, 0.34; Co5, majority 0.99 × 2, 0.97, 0.37, 0.33 and minority 0.99 × 2, 0.94, 0.36, 0.31; Co2, majority 0.99 × 3, 0.36, 0.32 and minority 0.99 × 2, 0.90, 0.38, 0.32. Other sites are left out.", "The electrons with a U may settle in several states, and this is the lowest that a search found in this cell. The orbitals with a U have less symmetry than the starting structure, and the atoms were free to follow.", "The band gap is indirect, from the zone-boundary point k = (0, 0.5, 0.5) to a point near k = (0.36, 0.44, 0.34). Both edges of the gap belong to the minority spin. The least direct gap within one spin lies at a point near k = (−0.09, 0.35, 0.19). Here k is in the reciprocal axes of the conventional cell.", "Spin–orbit coupling changes the gap by at most a third, and on average narrows the direct gaps by under a third of the least one, so the bands are taken not to be inverted by it. Its band edges weren't searched for again with spin–orbit coupling, so its gap with that may be too wide.", "The crystal has moments on Cu, which has no U, and in our tests on such compounds the gap in r²SCAN+U was typically a third of HSE06's."]}, "run_times": {"relaxation_and_ground_state": ["The learned potential PET-OMat, first guess at the structure, which DFT may not use (24 atoms): 11 s on 4 vCPUs (AMD EPYC).", "r²SCAN+U single point, 51 runs (spin-polarised): from 17 s (24 atoms, 75 k-points, light settings) to 5.1 min (24 atoms, 378 k-points) on 16 vCPUs, summing to 59 min.", "r²SCAN+U single point, 5 runs (24 atoms): from 41 s (75 k-points, light settings) to 2.7 min (36 k-points, spin-polarised) on 4 vCPUs (Intel Xeon), summing to 7.3 min.", "r²SCAN+U search for the lowest filling of the orbitals, 3 runs (24 atoms, spin-polarised, light settings): from 12 min (12 k-points) to 43 min (15 k-points) on 4 vCPUs, summing to 67 min.", "r²SCAN+U search for the lowest filling of the orbitals (48 atoms, 8 k-points, spin-polarised, light settings): 93 s on 16 vCPUs (AMD EPYC).", "r²SCAN+U relaxation, 9 runs: from 26 s (24 atoms, 75 k-points, 7 steps) to 28 min (48 atoms, 45 k-points, spin-polarised, 28 steps) on 16 vCPUs, summing to 53 min.", "r²SCAN+U relaxation (24 atoms, 378 k-points, spin-polarised, 15 steps): 2.0 h on 16 vCPUs (Intel Xeon).", "r²SCAN+U single point with band energies, 3 runs (48 atoms, spin-polarised): from 67 s (36 k-points, bands at 21 k-points) to 11 min (96 k-points, bands at 172 k-points) on 16 vCPUs, summing to 15 min.", "r²SCAN+U+SOC single point with band energies (48 atoms, 36 k-points, bands at 21 k-points): 7.0 min on 16 vCPUs (AMD EPYC).", "Together these used 74 vCPU-hours."]}}